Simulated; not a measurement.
{"formula": "ScTiCoRh", "space_group": "P4mm", "property": "magnetic ground state among collinear orders", "method": {"name": "r²SCAN", "program": "dft", "known_error": "On metals of V to Ni other than oxides and halides in our tests, it told rightly whether a magnet has a net moment or is an antiferromagnet in 82 of 96, made strong magnets' net moments 14% too large on average, and gave moments to 13 of 22 that have no magnetic order. Its competing phases and elements may have used any of our builds. Put on one zero, their energies agreed within 0.13 meV per atom in nine of ten, but about one magnetic run in fifty ended in another state."}, "notes": ["The moments are spins alone, and a site's is that within a sphere whose radius is about 0.4 of its atom's shortest bond.", "The polarisation is averaged over about 0.1 eV.", "Moments that are too large can reverse the polarisation's sign, as they do in iron.", "r²SCAN puts the magnetic metals Cr, Fe and Co too low in energy beside many of their compounds, so one that has been made can seem unstable, most of all where that element is among its competing phases.", "In our tests r²SCAN made most magnetic metals' net moments too large, a few by over half. A weak moment can be several times too large, and even a large one may not be real."], "caution": "Some of these results are doubtful; see the notes after them.", "structure": {"cell": {"a": 3.085, "c": 6.343}, "sites": [["Sc", "1a", 0, 0, 0], ["Ti", "1a", 0, 0, 0.4825], ["Co", "1b", 0.5, 0.5, 0.2666], ["Rh", "1b", 0.5, 0.5, 0.7241]], "relaxed_in": "r²SCAN", "starting_structure": "a calculated one from the Alexandria database"}, "values": {"magnetic_order": "ferromagnetic", "kind_of_order_is_decided_in_this_method": true, "net_moment_μB_per_formula_unit": 1.0, "magnetisation_T": 0.19, "site_moments_μB": {"Sc": -0.11, "Ti": -0.16, "Co": 1.43, "Rh": 0.13}, "spin_polarisation_at_fermi_level_percent": 63, "list_of_orders": [{"order": "parallel spins", "energy_meV_per_magnetic_atom": 0}, {"order": "spins opposed in none of the Co–Co pairs at 3.08 Å, none at 4.36 Å and half at 6.35 Å", "energy_meV_per_magnetic_atom": 15.5}, {"order": "spins opposed in none of the Co–Co pairs at 3.08 Å, none at 4.36 Å and all at 6.35 Å", "energy_meV_per_magnetic_atom": 55}, {"order": "spins opposed in half of the Co–Co pairs at 3.08 Å, half at 4.36 Å and none at 6.35 Å", "energy_meV_per_magnetic_atom": 85}, {"order": "spins opposed in all of the Co–Co pairs at 3.08 Å, none at 4.36 Å and none at 6.35 Å", "energy_meV_per_magnetic_atom": 135}]}, "ground_state": {"method": "r²SCAN", "program": "dft", "energy_above_hull_meV_per_atom": 76}, "notes_on_the_results": {"notes": ["By their coarse meshes of k-points, the list's energies can be several meV off.", "This is the lowest state found from nine collinear starts. The list's distances and energies, per Co, are from rougher runs with fewer k-points, on the structure relaxed from parallel spins. With the two compared states relaxed and with the full k-points, the best other state of short period (spins opposed in none of the pairs at 3.08 Å, none at 4.36 Å and all at 6.35 Å) lies 42 meV per Co higher. An order that turns over less often, as with two layers up and two down, or unevenly, as with one spin in four, lies closer to parallel spins, at +14.9 meV per Co with the full k-points, but isn't counted as the best other state. The list leaves out further states, from +92 up."]}}